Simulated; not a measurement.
{"fragment": "BOC(CH3)(CHC(CH3)(O))", "formula": "BC5H7O2", "face": "Rh(211)", "about": "Part of a network of reactions for the thermal atomic layer deposition of Rh on itself. The slab was cut from the crystal at rev-vdW-DF2's lattice (a = 3.811 Å), and is 8.4 Å thick, with its lowest 50% of atoms held. It has (111) terraces three atoms wide, between (100) steps. In rev-vdW-DF2's tests of this slab with Cl, CO and an adatom, a finer k-mesh than the energies' moved an energy of adsorption by up to 0.02 eV (1.3%), a wider cell (where the site was the same) by 0.006 eV (0.4%), and more held layers by 0.03 eV (1.7%), where the percentages are of those energies' mean size. The clean slab has no moment in rev-vdW-DF2, but r²SCAN+rVV10 has a magnetic state that is 2 meV an atom lower, which isn't used.", "method": "Plane-wave PAW DFT. rev-vdW-DF2 made the structures and vibrations, from starts that learned potentials proposed, and r²SCAN+rVV10, optB88-vdW and RPBE are single points on those structures. optB88-vdW is close kin to rev-vdW-DF2, so their agreement shows little, and RPBE has no dispersion, so it binds large fragments too weakly. A star marks what is adsorbed. Each fragment is alone in its cell on a clean face, where a film that grows is crowded and rough. Energies are electronic, with no zero-point energy unless they say so. The slab is Rh72, with its lowest 36 atoms held, in a cell of 1.07 nm² by 25 Å, with a dipole correction. Its k-mesh is 2×2 shifted for structures and 3×3 for energies, which are extrapolated from a Gaussian smearing of 0.2 eV. Each energy had a search for lower electronic states. rev-vdW-DF2's also tested for a magnet, and the other methods have spin only where it found one. Free molecules and solids were relaxed in rev-vdW-DF2 too, in cells and meshes of their own, and each method has one cutoff for them and the slab. Atoms count as bonded within 1.22 times the sum of their covalent radii plus 0.1 Å, and hollows of different stacking aren't told apart. Wavenumbers are with the slab held still, so by the reduced mass the stretch of a bond to one of its atoms is too low, by up to about half where that atom is much the lighter.", "search": "The learned potential PET-MAD relaxed 112 starts, which were made by docking it at random sites. It then tried 96 changes to the lowest. Another learned potential relaxed 144 more starts. DFT relaxed 5 of the proposed structures.", "known_errors": ["Against 9 binding energies of H, O and small molecules on Ru, Rh and Ir, derived from measurements, the mean absolute error was 0.33 eV (29% of the mean size) in rev-vdW-DF2, 0.49 (43%) in r²SCAN+rVV10, 0.33 (29%) in optB88-vdW and 0.29 (25%) in RPBE. In rev-vdW-DF2, all of them were too strong. RPBE's error is mostly that of NH₃ and two alkanes, which it binds too weakly or not at all. In rev-vdW-DF2, 7 differences between them of over 0.2 eV (0.61 on average) were 25% off, and 100% had the right sign. So rev-vdW-DF2 missed our pass mark (0.2 eV and 25%, with differences under 50% off and 85% right in sign). Trends between faces are barely tested. No measured case had a halogen, a precursor or a large ligand, or was on Mo or a compound.", "A random 75 early fragments were searched again, about three times as hard and from another seed. In rev-vdW-DF2 that found a state over 0.1 eV lower (3% of a mean formation energy) in 6 of them, by at most 0.8 eV. The larger ones among them had had about 50 to 65 starts on PET-MAD, where later ones have 112."], "first_starts_that_became_something_else_on_PET-MAD": {"cyclo[BC(CH3)(CHC(CH3)(O))O]*": 22, "cyclo[BOC(CH3)CHC(CH3)O]*": 1}, "formation_energy_eV": {"reaction": "BH3(g) + 2 H2O(g) + 5 CH4(g) → BOC(CH3)(CHC(CH3)(O))* + 10 H2(g)", "rev-vdW-DF2": 1.0, "r²SCAN+rVV10": 1.2, "optB88-vdW": 1.08, "RPBE": 3.98, "range": "2.98 eV, 164% of their mean size (0.20 eV without RPBE)", "signs": "agree"}, "in_rev-vdW-DF2": {"bonded": "B to 4 Rh; C to 1 Rh (×3); O to 2 Rh", "bonds_to_the_slab_Å": {"B1–Rh(s)": [2.18, 2.19, 2.23, 2.24], "C3–Rh(s)": [2.12], "C8–Rh(s)": [2.17], "C10–Rh(s)": [2.29], "O15–Rh(s)": [2.13, 2.25]}, "own_bonds_Å": {"B1–O2": 1.38, "O2–C3": 1.43, "C3–C4": 1.51, "C3–C8": 1.49, "C8–C10": 1.43, "C10–C11": 1.51, "C10–O15": 1.35}, "bader_charge_e": -0.31, "bader_charges_e": {"B1": 0.9, "O2": -1.29, "C3": 0.39, "C4": 0.03, "C8": -0.09, "C10": 0.54, "C11": 0.02, "O15": -1.0}, "work_function_eV": {"clean": 5.15, "with_it": 4.73}, "d_band_centre_of_the_bonded_atoms_when_clean_eV": -1.73, "largest_move_of_a_slab_atom_Å": 0.16, "wavenumbers_cm-1": "97 118 154 165 186 187 220 228 263 280 296 319 361 399 452 460 510 561 592 767 832 860 907 985 988 997 1049 1112 1155 1182 1271 1338 1345 1384 1409 1411 1415 1425 2906 2916 2978 2982 3010 3021 3022", "poses_and_their_eV_above_it_on_the_structures_mesh": [["B to 4 Rh; C to 1 Rh (×3); O to 2 Rh", 0.0], ["B to 4 Rh; C to 1 Rh (×2); O to 1 Rh", 0.22], ["B to 3 Rh; C to 1 Rh (×3); O to 2 Rh", 0.3], ["B to 4 Rh; C to 1 Rh (×2); O to 2 Rh", 0.37]], "structure_Å": "B1 0.00 0.00 0.33; O2 0.48 0.58 1.48; C3 0.95 1.93 1.39; C4 1.97 2.15 2.48; H5 1.51 1.90 3.46; H6 2.30 3.20 2.51; H7 2.84 1.50 2.33; C8 -0.24 2.84 1.37; H9 -1.18 2.30 1.56; C10 -0.32 4.23 1.67; C11 -1.52 4.73 2.43; H12 -2.43 4.19 2.13; H13 -1.35 4.56 3.51; H14 -1.67 5.81 2.28; O15 0.74 5.08 1.67; Rh(s) -0.75 1.25 -1.37; Rh(s) 1.35 -0.42 -1.35; Rh(s) -0.09 -2.15 0.01; Rh(s) -2.17 -0.47 0.02; Rh(s) 1.69 2.14 -0.59; Rh(s) -0.46 3.79 -0.57; Rh(s) -0.07 6.39 0.02; Rh(s) 2.04 4.70 0.02"}, "run_times": ["a search for a fragment's poses with the learned potential PET-MAD (87 atoms): 850 s on 16 vCPUs (AMD EPYC).", "relaxations with a learned potential, and not DFT (87 atoms): 23 s on one shared H100.", "rev-vdW-DF2 relaxation of a slab, 6 runs (72 to 87 atoms): 34 to 455 s each on 16 vCPUs (AMD EPYC, Intel Xeon).", "rev-vdW-DF2 single point on a slab, with a search for lower electronic states, 3 runs (72 to 87 atoms): 25 to 418 s each on 16 vCPUs (AMD EPYC).", "r²SCAN+rVV10 single point on a slab, with a search for lower electronic states, 2 runs (72 to 87 atoms): 122 to 260 s each on 16 vCPUs (AMD EPYC, Intel Xeon).", "optB88-vdW single point on a slab, with a search for lower electronic states, 2 runs (72 to 87 atoms): 38 to 58 s each on 16 vCPUs (AMD EPYC).", "RPBE single point on a slab, with a search for lower electronic states, 2 runs (72 to 87 atoms): 29 to 47 s each on 16 vCPUs (AMD EPYC).", "rev-vdW-DF2 force constants of an adsorbate by finite differences in the DFT code, 3 runs (87 atoms): 542 to 1,476 s each on 16 vCPUs (AMD EPYC, Intel Xeon)."]}